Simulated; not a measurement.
{"formula": "Pd8In2As", "space_group": "Immm", "property": "orbital make-up of the electronic states", "method": {"name": "r²SCAN, with Löwdin's projections of the states", "program": "our DFT code", "known_error": "In our tests on 61 crystals, our DFT code and VASP agreed within 0.05 eV on a centre and 1 point on a share nine times in ten, but another choice of orbitals often changes a share by 10 to 60% of itself, and typically moves a centre by 0.1 eV, or by 0.3 for an early metal's d and 0.7 for a metal's p."}, "notes": ["Our DFT code projects the states on free atoms' orbitals, made orthogonal by Löwdin's method, and our own script averages over energy, so counts and shares are approximate.", "A shell's centre is the mean energy of the middle 80% of its filled states, over all its element's atoms, and its marks are the means around their 10% and 90% points. Its count includes its share of the bonds, so a formally empty shell has one too.", "Energies are from the Fermi level, and states are counted down to −12 eV, or −17 for In 5s, In 5p, As 4s and As 4p. A shell may have gaps between its marks, so its centre is a mean and needn't be a level. Weight in a distant band can pull a mark far out, and the centre too.", "Densities of states are of both spins, and are converged to about 5%, except beside narrow peaks and in dips. Those at the Fermi level are averaged over about 0.1 eV, so beside a steep edge they take in its tail.", "The rest of the states lies in shells that aren't named, such as most elements' outer s, or in no orbital, as between the atoms. Most metals' empty p shells aren't projected on, so their neighbours' counts and shares take in part of that weight.", "These states are calculated without spin–orbit coupling, which would split In 5p."], "structure": {"cell": {"a": 4.551, "b": 5.748, "c": 13.666}, "sites": [["Pd", "4g", 0, 0.2478, 0], ["Pd", "4i", 0, 0, 0.1847], ["Pd", "8l", 0, 0.242, 0.3627], ["In", "4j", 0.5, 0, 0.3165], ["As", "2b", 0, 0.5, 0.5]], "relaxed_in": "r²SCAN", "starting_structure": "a calculated one from the Alexandria database"}, "values": {"filled_shells": {"Pd 4d": {"electrons_per_atom": 9.3, "centre_eV": -2.79, "lower_mark_eV": -4.7, "upper_mark_eV": -1.2}, "In 5s": {"electrons_per_atom": 1.1, "centre_eV": -6.26, "lower_mark_eV": -7.9, "upper_mark_eV": -1.5}, "In 5p": {"electrons_per_atom": 2.0, "centre_eV": -3.53, "lower_mark_eV": -5.7, "upper_mark_eV": -0.7}, "As 4s": {"electrons_per_atom": 1.6, "centre_eV": -12.24, "lower_mark_eV": -12.7, "upper_mark_eV": -5.4}, "As 4p": {"electrons_per_atom": 3.4, "centre_eV": -4.83, "lower_mark_eV": -6.2, "upper_mark_eV": -0.8}}, "states_at_the_fermi_level_per_eV_per_atom": 0.41, "mean_states_per_eV_per_atom_in_ranges_from_the_fermi_level": {"−1.5 to 0 eV": 0.89, "−0.3 to 0 eV": 0.38, "0 to 0.3 eV": 0.38, "0 to 1.5 eV": 0.32}, "shares_at_the_fermi_level_percent": {"Pd 4d": 54, "In 5p": 17, "As 4p": 12, "In 5s": 3, "As 4s": 1, "the rest": 12}, "states_at_the_fermi_level_per_eV_per_atom_of_its_element": {"Pd 4d": 0.3, "In 5s": 0.076, "In 5p": 0.4, "As 4s": 0.051, "As 4p": 0.54}}, "ground_state": {"method": "r²SCAN", "program": "our DFT code", "energy_above_hull_meV_per_atom": 70, "magnetic_order": "none"}, "notes_on_the_results": {"notes": ["Within 1.5 eV of the Fermi level the density of states, per eV and atom and averaged over about 0.1 eV, is highest (2.34) at the lower end of that range. Within 1.5 eV of the Fermi level it is lowest (0.29) at +1.15 eV.", "The remaining notes are on the crystal's structure and ground state.", "Another structure of this formula, one built by analogy with a form of Pt₈In₂As, in space group P4/mmm, lies 64 meV per atom below the crystal."]}, "run_times": {"this_property": ["Our DFT code, r²SCAN single point with density of states (11 atoms, 8×8×8 k-mesh, 15×15×15 k-mesh for the density of states): 28 s on 16 vCPUs (AMD EPYC)."]}}